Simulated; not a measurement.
{"formula": "Dy2CuGe4O12", "space_group": "P-1", "property": "Bader charges", "method": {"name": "r²SCAN+U (U = 3 eV on Cu), with Bader's analysis of the density", "program": "our DFT code", "known_error": "In our tests on ten compounds of lanthanides with 4f in the core, our DFT code's charge on the lanthanide was 0.03 to 0.08 e higher than VASP's, and no other element's differed by more."}, "notes": ["Sites are numbered by element in the order of the structure's list, and are given only where an element's atoms differ by 0.05 e or more.", "A Bader charge is not an oxidation state: in a salt it's usually smaller, and in an alloy it also counts how the atoms share the space.", "Our own script averages the atoms' charges, and gives any maximum of the density on a bond between two like atoms of a non-metal or metalloid to those atoms.", "The remaining notes are on the crystal's structure and ground state.", "Dy is calculated as trivalent, with its 4f electrons held in the core, so their moment and levels are left out. Its PAW file is pslibrary's, regenerated with an added f projector that was set by agreement with VASP.", "In our tests on ten oxides and oxychlorides of divalent Cu, the gap in r²SCAN with a U missed measured ones by 0.4 eV on average, and was from 1.0 too narrow to 0.4 too wide.", "r²SCAN+U can choose the wrong magnetic order, or give one to a crystal that really has none."], "caution": "The crystal's structure or ground state is in some doubt; see the notes after the results.", "values": {"mean_charges_e": {"Dy": 2.27, "Cu": 1.29, "Ge": 2.49, "O": -1.32}, "charges_of_unlike_sites_e": {"O1": -1.33, "O2": -1.35, "O3": -1.29, "O4": -1.3, "O5": -1.28, "O6": -1.34}, "mean_basin_volumes_Å3": {"Dy": 13.5, "Cu": 10.5, "Ge": 7.8, "O": 15.1}}, "structure": {"cell": {"a": 4.922, "b": 7.194, "c": 7.909, "alpha": 66.44, "beta": 87.24, "gamma": 77.54}, "sites": [["Dy", "2i", 0.0474, 0.7685, 0.4537], ["Cu", "1a", 0, 0, 0], ["Ge", "2i", 0.4206, 0.3817, 0.7948], ["Ge", "2i", 0.4612, 0.1659, 0.2226], ["O", "2i", 0.2189, 0.4223, 0.6053], ["O", "2i", 0.2283, 0.0651, 0.3887], ["O", "2i", 0.2475, 0.0078, 0.7969], ["O", "2i", 0.2525, 0.7733, 0.1926], ["O", "2i", 0.2663, 0.3009, 0.01], ["O", "2i", 0.413, 0.6547, 0.7157]], "relaxed_in": "r²SCAN+U (U = 3 eV on Cu)", "starting_structure": "a measured one from the Crystallography Open Database"}, "ground_state": {"method": "r²SCAN+U", "program": "our DFT code", "energy_above_hull_meV_per_atom": 18, "magnetic_order_without_4f_moments": "ferromagnetic", "kind_of_order_is_decided_in_this_method": false}, "notes_on_the_results": {"notes": ["The remaining notes are on the crystal's structure and ground state.", "The magnetic order is undecided, since the lowest states are too close to rank with confidence.", "The gap depends on the order: in r²SCAN+U and on the same k-points, another state, with opposed spins and no net moment, has a gap that is 0.09 eV wider."]}, "run_times": {"this_property": ["Our DFT code, r²SCAN+U single point with Bader charges (19 atoms, 192 k-points, spin-polarised): 72 s on 16 vCPUs (AMD EPYC)."]}}